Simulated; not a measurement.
{"formula": "Cu2SnS3", "space_group": "Cmc2_1", "property": "dielectric response", "method": {"name": "r²SCAN perturbation theory, at 0 K", "program": "dft", "known_error": "In our tests against measurements, in r²SCAN, electronic permittivities were typically 5% off (81 crystals)."}, "notes": ["HSE06, or a U, can also open a gap in a crystal that is really a metal, and an insulator's response then doesn't apply to it.", "The remaining notes are on the crystal's structure and ground state.", "The ground state's two gaps alone don't show whether spin–orbit coupling has inverted the bands.", "r²SCAN puts Cu's and Ag's filled d levels too high, so such a compound's gap is typically 0.6 to 1.1 eV too narrow, and can close."], "values": {"static_permittivity": null, "electronic_permittivity": null, "ionic_permittivity": null, "refractive_index": null, "principal_refractive_indices": null, "birefringence": null, "reflectance_below_the_gap": null, "electronic_polarisability_Å3_per_formula_unit": null, "static_permittivity_tensor": null, "electronic_permittivity_tensor": null, "born_charges_e": null, "infrared_active_frequencies_cm-1": null, "permittivity_that_each_adds": null, "other_optical_frequencies_cm-1": null, "highest_polar_longitudinal_frequency_cm-1": null}, "structure": {"cell": {"a": 11.439, "b": 6.619, "c": 6.339}, "sites": [["Cu", "8b", 0.1693, 0.1645, 0], ["Sn", "4a", 0, 0.3158, 0.4817], ["S", "4a", 0, 0.3175, 0.8789], ["S", "8b", 0.1766, 0.1564, 0.3612]], "relaxed_in": "r²SCAN", "starting_structure": "a calculated one from the Alexandria database"}, "ground_state": {"method": "r²SCAN", "program": "dft", "energy_above_hull_meV_per_atom": 30, "magnetic_order": "none"}, "notes_on_the_results": {"notes": ["No permittivity is given. In r²SCAN the crystal has no gap, so it screens a steady field completely.", "The crystal has no gap in r²SCAN, and a separate run found one of 0.70 eV in HSE06. Band gap in HSE06, with spin–orbit coupling: 0.70 eV, against 0.70 eV without it.", "The remaining notes are on the crystal's structure and ground state.", "Another structure of this formula, a measured one (COD 7246217) in space group Cc, lies 10 meV per atom below the crystal."]}}